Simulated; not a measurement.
{"formula": "Ta4MnPt5", "space_group": "P4/mmm", "property": "magnetic moments under pressure", "method": {"name": "r²SCAN, from cells of slightly less and more volume with the shape and atoms relaxed, at 0 K", "program": "dft", "known_error": "In our tests of r²SCAN on three strongly magnetic metals, the net moment's fall with pressure was within 12% of the measured one in two of them, but three times too small in YFe₂, and in 29 crystals whose d ln m/d ln V was 1 or more, another meta-GGA found no magnetic order in half, and typically differed by a factor of two in the rest."}, "notes": ["The values leave out spin–orbit coupling.", "The remaining notes are on the crystal's structure and ground state.", "r²SCAN can give a metal moments that are too large, or that the real one lacks, and can choose the wrong order."], "caution": "Some of these results are doubtful; see the notes after them.", "values": {"log_moment_slope_with_log_volume": 0.54, "hydrostatic_bulk_modulus_GPa": 243}, "structure": {"cell": {"a": 2.813, "c": 20.041}, "sites": [["Ta", "2g", 0, 0, 0.1939], ["Ta", "2g", 0, 0, 0.3981], ["Mn", "1a", 0, 0, 0], ["Pt", "1d", 0.5, 0.5, 0.5], ["Pt", "2h", 0.5, 0.5, 0.0945], ["Pt", "2h", 0.5, 0.5, 0.2956]], "relaxed_in": "r²SCAN", "starting_structure": "a calculated one from the Alexandria database"}, "ground_state": {"method": "r²SCAN", "program": "dft", "energy_above_hull_meV_per_atom": 3, "magnetic_order": "antiferromagnetic"}, "notes_on_the_results": {"notes": ["With 2% less and more volume (steps of 0.02 in ln V), and the shape and atoms relaxed, in the same magnetic order, the pressure changes by +5.10 and −4.62 GPa, which is a bulk modulus of 243 GPa. Each 1% of volume changes a by 0.34% and c by 0.32%.", "The integral of the spin density's size, which is 0.46 μB per atom, changes by −1.09% when squeezed and by +1.05% when stretched, so d ln m/d ln V is 0.54.", "Its elastic constants didn't settle whether the structure is mechanically stable, and these results are for it with its symmetry kept."]}, "run_times": {"this_property": ["r²SCAN relaxation in a fixed cell, 5 runs (40 atoms, 169 k-points, spin-polarised): from 1.8 min (3 steps) to 5.4 min (4 steps) on 16 vCPUs, summing to 14 min."]}}